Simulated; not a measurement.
{"material": "amorphous Zn₅₁Si₃₀W₁₉ oxide", "nominal_atomic_percent": {"O": 62.69, "Si": 11.19, "W": 7.09, "Zn": 19.03}, "how_its_cells_were_made": "The learned potential PET-MAD-S 1.6 cooled 6 melts of about 99 atoms (starting temperature 3300 to 4300 K) at 73 to 94 K/ps, with its pressure corrected to DFT's, to 45% of their starting temperature, and then to 300 K in a few ps. VASP, in r²SCAN+rVV10 without spin, then relaxed each glass's atoms and volume at 0 K. Springs kept the hot anions from pairing. So fast a quench leaves more disorder than a real glass has, and the composition may really crystallise or unmix.", "cell": "Number 2 of 6. One cell's values scatter about the glass's.", "atoms_in_the_cell": {"O": 62, "Si": 11, "W": 7, "Zn": 19}, "structure": {"method": "A learned potential's quench, last relaxed in r²SCAN+rVV10 by our DFT code.", "cubic_cell_side_angstrom": 11.048, "positions_angstrom": {"O": [[9.93, 9.08, 4.94], [4.26, 5.2, 7.7], [2.88, 9.16, 1.62], [3.33, 7.4, 8.27], [6.52, 2.73, 0.48], [0.55, 2.88, 0.2], [4.89, 5.9, 3.96], [4.69, 0.08, 1.79], [7.34, 10.73, 9.41], [9.63, 8.87, 10.81], [1.91, 1.99, 5.87], [5.37, 4.85, 1.52], [4.21, 8.7, 5.08], [10.83, 7.09, 8.77], [0.92, 5.3, 7.05], [4.99, 0.8, 9.37], [2.47, 0.95, 3.09], [10.35, 9.69, 8.43], [7.26, 7.39, 9.1], [0.93, 8.43, 3.4], [6.52, 10.43, 5.04], [3.35, 10.39, 7.19], [0.64, 6.93, 0.42], [4.25, 2.44, 7.34], [2.42, 0.54, 0.16], [8.57, 10.27, 6.73], [9.78, 1.99, 1.92], [10.55, 4.62, 2.11], [7.17, 9.79, 1.31], [8.26, 1.47, 5.3], [3.97, 2.84, 1.05], [6.45, 0.72, 7.15], [6.1, 6.74, 6.1], [10.6, 4.72, 9.57], [5.07, 6.32, 10.03], [5.76, 2.51, 3.03], [11.05, 0.34, 6.23], [3.28, 3.91, 4.4], [5.23, 8.12, 2.38], [10.2, 3.12, 7.27], [1.97, 1.27, 8.46], [8.96, 3.16, 10.82], [7.21, 2.35, 9.04], [1.49, 9.16, 9.85], [4.2, 0.61, 5.33], [0.92, 8.68, 6.63], [7.36, 6.13, 3.78], [5.04, 9.12, 10.67], [10.26, 0.87, 10.48], [7.21, 6.89, 0.6], [0.01, 2.77, 4.08], [8.71, 3.77, 3.63], [5.62, 9.13, 7.39], [7.22, 4.84, 9.9], [0.38, 10.56, 1.68], [9.45, 7.66, 2.65], [2.71, 5.75, 2.43], [9.02, 5.69, 7.16], [2.74, 6.41, 5.14], [10.56, 6.57, 4.64], [6.24, 4.19, 5.44], [2.75, 5.32, 10.1]], "Si": [[3.31, 5.48, 3.94], [7.54, 0.23, 6.02], [10.06, 3.27, 2.89], [10.11, 2.19, 0.35], [6.47, 0.92, 8.79], [6.68, 6.34, 10.22], [6.25, 5.71, 4.85], [10.51, 8.0, 3.83], [5.45, 3.24, 1.6], [7.46, 3.3, 10.32], [3.78, 6.0, 9.04]], "W": [[10.45, 4.8, 7.82], [0.1, 8.08, 10.15], [5.42, 9.51, 1.31], [2.99, 1.25, 7.02], [2.07, 10.77, 1.74], [10.46, 9.8, 6.6], [4.92, 9.98, 5.98]], "Zn": [[4.12, 6.93, 6.49], [1.08, 1.4, 10.06], [2.3, 8.99, 8.11], [6.19, 6.43, 2.23], [9.19, 10.55, 9.76], [0.27, 4.88, 0.32], [6.28, 9.1, 9.19], [3.51, 4.91, 0.74], [10.17, 2.06, 5.67], [8.46, 8.32, 1.22], [1.0, 6.81, 5.83], [1.85, 7.48, 2.07], [7.2, 2.86, 4.35], [7.45, 6.65, 7.38], [4.44, 1.17, 3.48], [1.9, 2.62, 4.03], [4.2, 1.35, 10.93], [4.44, 3.97, 6.24], [9.24, 5.73, 3.41]]}}, "density": {"method": "The volume that VASP's r²SCAN+rVV10 gave after the learned potential's quench.", "known_error": "It was 4% from the measured density (root mean square) in 45 oxide glasses and dense films.", "g_per_cm3": 4.72}, "thermal_conductivity": {"method": "Calculated by the harmonic theory of Allen and Feldman, in r²SCAN+rVV10 without spin, by our plane-wave PAW DFT code. That relaxed the cell's atoms again at its volume, to 0.003 eV/Å, and found its force constants by perturbation theory, at 500 eV and Γ. They were interpolated to 4×4×4 wavevectors, with the long-ranged forces of the Born charges. A mode's diffusivity sums its couplings to the others by the heat flux, and we gave that sum's delta function a Gaussian's standard deviation of 1.1 meV, which is four spacings of the lower half of the modes. The modes have Bose–Einstein statistics, and the structure is frozen at every temperature. Anharmonicity, the long free paths of sound waves, any electrons' heat and a film's interfaces are left out.", "known_error": "It usually reads low, and it failed its check on films. For about 55 bulk oxide glasses at room temperature, it gave a median 0.8 of the measured value, and 0.65 to 1.1 for eight in ten. About a quarter of those were measured as diffusivities, which we multiplied by our own heat capacities. For 19 oxide and nitride films the median was 0.8 too, but that range was 0.5 to 1.6, and it predicted the changes between one laboratory's films no better than assuming none. In–Zn and In–Ga–Zn oxides read 0.45 to 0.75, and no oxide of Hf or Zr could be checked. Other temperatures are nearly unchecked, and the cold values can be much lower still, as Si₃N₄'s was at 100 K.", "at_300_k_w_per_m_k": 0.542, "along_x_y_and_z_at_300_k_w_per_m_k": [0.517, 0.547, 0.561], "by_temperature_w_per_m_k": {"100 K": 0.349, "150 K": 0.431, "200 K": 0.482, "250 K": 0.516, "300 K": 0.542, "400 K": 0.577, "500 K": 0.599, "600 K": 0.614}}, "dielectric_response": {"method": "Perturbation theory in r²SCAN+rVV10 by our DFT code, on a shifted 2×2×2 mesh, with the ions' part from the harmonic modes at Γ. One soft mode can dominate that part in a cell.", "known_error": "These weren't themselves checked against measurements. In 356 oxide cells both constants were a median 2% above those of a method in VASP, whose static constant erred by about 25% against measured oxides. That one was 1.6 to 1.8 times too high for five of nine films with much La or Zr, and only 0.4 to 0.6 of the four highest measured constants, those of Nb₂O₅, SrTa₂O₆, LaLuO₃ and a bismuth borate.", "electronic_dielectric_constant": 3.09, "static_dielectric_constant": 8.14, "mean_born_charges_e": {"O": -1.75, "Si": 3.23, "W": 4.4, "Zn": 2.22}}, "run_times": ["r²SCAN+rVV10 relaxation, perturbation theory with a field and Allen–Feldman sums in our DFT code (99 atoms): 591 s on 16 vCPUs (AMD EPYC)."]}